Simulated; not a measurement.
{"formula": "C12H8CuN8NiO4", "space_group": "C2/c", "property": "orbital make-up of the electronic states", "method": {"name": "r²SCAN+rVV10, with Löwdin's projections of the states", "program": "our DFT code", "known_error": "In our tests on 61 crystals, our DFT code and VASP agreed within 0.05 eV on a centre and 1 point on a share nine times in ten, but another choice of orbitals often changes a share by 10 to 60% of itself, and typically moves a centre by 0.1 eV, or by 0.3 for an early metal's d and 0.7 for a metal's p."}, "notes": ["Our DFT code projects the states on free atoms' orbitals, made orthogonal by Löwdin's method, and our own script averages over energy, so counts and shares are approximate.", "A shell's centre is the mean energy of the middle 80% of its filled states, over all its element's atoms, and its marks are the means around their 10% and 90% points. Its count includes its share of the bonds, so a formally empty shell has one too.", "Energies are from the valence-band top, and states are counted down to −12 eV. A shell may have gaps between its marks, so its centre is a mean and needn't be a level. Weight in a distant band can pull a mark far out, and the centre too.", "The shares of the highest filled and the lowest empty state are means over any states that are degenerate with them. Those within 0.3 eV can differ, since a flatter band nearby can outweigh that state.", "The rest of the states lies in shells that aren't named, such as most elements' outer s, or in no orbital, as between the atoms. Most metals' empty p shells aren't projected on, so their neighbours' counts and shares take in part of that weight.", "The remaining notes are on the crystal's structure and ground state.", "r²SCAN makes azides too stable beside N₂. So an azide can seem stable though the real one would release energy by giving off N₂.", "r²SCAN binds monovalent Cu in oxides too weakly against divalent Cu and the metal, by about 0.1 eV for each Cu atom in our test against measurement. So it makes Cu₂O unstable against CuO and Cu, though the real one is stable.", "Without a U, the gap in r²SCAN+rVV10 of a compound with moments on an open d shell can be several times too narrow.", "r²SCAN+rVV10 can choose the wrong magnetic order, or give one to a crystal that really has none."], "caution": "Some of these results are doubtful; see the notes after them.", "values": {"filled_shells": {"Cu 3d": {"electrons_per_atom": 9.3, "centre_eV": -2.27, "lower_mark_eV": -4.6, "upper_mark_eV": -0.9}, "Ni 3d": {"electrons_per_atom": 8.3, "centre_eV": -1.7, "lower_mark_eV": -4.4, "upper_mark_eV": -0.4}, "C 2p": {"electrons_per_atom": 2.5, "centre_eV": -5.61, "lower_mark_eV": -9.6, "upper_mark_eV": -2.1}, "O 2p": {"electrons_per_atom": 4.7, "centre_eV": -4.48, "lower_mark_eV": -8.5, "upper_mark_eV": -1.7}, "N 2p": {"electrons_per_atom": 3.3, "centre_eV": -5.09, "lower_mark_eV": -8.4, "upper_mark_eV": -0.8}, "H 1s": {"electrons_per_atom": 0.7, "centre_eV": -6.57, "lower_mark_eV": -10.6, "upper_mark_eV": -4.0}}, "shares_within_0.3_eV_of_the_valence_band_top_percent": {"N 2p": 51, "Ni 3d": 25, "Cu 3d": 9, "O 2p": 8, "C 2p": 3, "the rest": 4}, "shares_within_0.3_eV_of_the_conduction_band_bottom_percent": {"Cu 3d": 53, "N 2p": 25, "O 2p": 11, "C 2p": 2, "Ni 3d": 1, "the rest": 7}, "shares_of_the_highest_filled_state_percent": {"N 2p": 58, "Ni 3d": 19, "Cu 3d": 8, "O 2p": 7, "C 2p": 3, "the rest": 4}, "shares_of_the_lowest_empty_state_percent": {"Cu 3d": 53, "N 2p": 26, "O 2p": 12, "C 2p": 2, "the rest": 6}, "other_spins_edge_below_the_valence_band_top_eV": 0.25, "other_spins_edge_above_the_conduction_band_bottom_eV": 0.88, "top_and_bottom_have_opposite_spins": true}, "structure": {"cell": {"a": 12.53, "b": 13.33, "c": 10.387, "beta": 105.84}, "sites": [["Cu", "4a", 0, 0, 0], ["Ni", "4e", 0, 0.1445, 0.25], ["C", "8f", 0.1335, 0.3385, 0.3065], ["C", "8f", 0.1379, 0.0434, 0.817], ["C", "8f", 0.1929, 0.223, 0.1765], ["C", "8f", 0.2113, 0.4082, 0.2914], ["C", "8f", 0.2191, 0.1167, 0.7876], ["C", "8f", 0.2266, 0.2123, 0.8423], ["O", "8f", 0.1043, 0.0647, 0.9178], ["O", "8f", 0.1109, 0.0309, 0.2407], ["N", "8f", 0.0269, 0.2772, 0.5823], ["N", "8f", 0.037, 0.207, 0.5229], ["N", "8f", 0.0492, 0.1346, 0.4584], ["N", "8f", 0.1222, 0.248, 0.2475], ["H", "8f", 0.0772, 0.3556, 0.3662], ["H", "8f", 0.1702, 0.2358, 0.8986], ["H", "8f", 0.1824, 0.1492, 0.1317], ["H", "8f", 0.2165, 0.481, 0.339]], "relaxed_in": "r²SCAN+rVV10", "starting_structure": "a measured one from the Crystallography Open Database"}, "ground_state": {"method": "r²SCAN+rVV10", "program": "our DFT code", "energy_above_hull_meV_per_atom": 295, "magnetic_order": "ferromagnetic", "kind_of_order_is_decided_in_this_method": false}, "notes_on_the_results": {"notes": ["What a shell has below the lowest energy that is counted, as in the 2s bands of N, O and F, is left out, so its count can be short. That limit may run through a band here, so the marks and centres of H 1s may depend on it.", "The remaining notes are on the crystal's structure and ground state.", "The magnetic order is undecided, since the lowest states are too close to rank with confidence."]}, "run_times": {"this_property": ["Our DFT code, r²SCAN+rVV10 single point with density of states (68 atoms, 3×3×3 k-mesh, 294-point k-mesh for the density of states, spin-polarised): 18 min on 16 vCPUs (AMD EPYC)."]}}